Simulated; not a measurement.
{"formula": "Y2Co3Ga5", "space_group": "Ibam", "property": "magnetic ground state among collinear orders", "method": {"name": "r²SCAN", "program": "dft", "known_error": "On metals of V to Ni other than oxides and halides in our tests, it told rightly whether a magnet has a net moment or is an antiferromagnet in 82 of 96, made strong magnets' net moments 14% too large on average, and gave moments to 13 of 22 that have no magnetic order. Its competing phases and elements may have used any of our builds. Put on one zero, their energies agreed within 0.13 meV per atom in nine of ten, but about one magnetic run in fifty ended in another state."}, "notes": ["The moments are spins alone, and a site's is that within a sphere whose radius is about 0.4 of its atom's shortest bond.", "A label such as Co1 counts that element's sites, in the structure's order.", "Moments that are too large can reverse the polarisation's sign, as they do in iron.", "r²SCAN puts the magnetic metals Cr, Fe and Co too low in energy beside many of their compounds, so one that has been made can seem unstable, most of all where that element is among its competing phases.", "In our tests r²SCAN made most magnetic metals' net moments too large, a few by over half. A weak moment can be several times too large, and even a large one may not be real."], "caution": "Some of these results are doubtful; see the notes after them.", "structure": {"cell": {"a": 9.636, "b": 12.345, "c": 5.472}, "sites": [["Y", "8j", 0.2252, 0.3586, 0], ["Co", "4a", 0, 0, 0.25], ["Co", "8j", 0.0861, 0.648, 0], ["Ga", "4b", 0.5, 0, 0.25], ["Ga", "8g", 0, 0.2072, 0.25], ["Ga", "8j", 0.1786, 0.0888, 0]], "relaxed_in": "r²SCAN", "starting_structure": "a calculated one from the Open Quantum Materials Database"}, "values": {"magnetic_order": "ferrimagnetic", "kind_of_order_is_decided_in_this_method": true, "net_moment_μB_per_formula_unit": 0.78, "magnetisation_T": 0.056, "site_moments_μB": {"Co1": 1.14, "Co2": [0.76, -0.93], "Ga3": -0.02}, "spin_polarisation_at_fermi_level_percent": -3, "list_of_orders": [{"order": "the ground state's order (spins opposed in none of the Co1–Co1 pairs at 2.73 Å, all of the Co2–Co2 pairs at 3.20 Å, half of the Co1–Co2 pairs at 4.58 Å, all of the Co2–Co2 pairs at 4.87 Å and none at 5.43 Å)", "energy_meV_per_magnetic_atom": -7.7}, {"order": "another order (1.1 μB on only 1/3 of the Co)", "energy_meV_per_magnetic_atom": -0.6}, {"order": "spins opposed in none of the Co1–Co1 pairs at 2.73 Å, all of the Co2–Co2 pairs at 3.20 Å, half of the Co1–Co2 pairs at 4.58 Å, none of the Co2–Co2 pairs at 4.87 Å and all at 5.43 Å (0.2 to 1.2 μB on Co)", "energy_meV_per_magnetic_atom": -0.6}, {"order": "parallel spins on Co1 with Co2 opposed (0.4 to 1.1 μB on Co)", "energy_meV_per_magnetic_atom": 0}, {"order": "spins opposed in all of the Co1–Co1 pairs at 2.73 Å, all of the Co2–Co2 pairs at 3.20 Å, half of the Co1–Co2 pairs at 4.58 Å, all of the Co2–Co2 pairs at 4.87 Å and none at 5.43 Å", "energy_meV_per_magnetic_atom": 14.5}]}, "ground_state": {"method": "r²SCAN", "program": "dft", "energy_above_hull_meV_per_atom": 44}, "notes_on_the_results": {"notes": ["By their coarse meshes of k-points, the list's energies can be several meV off.", "The polarisation is averaged over about 0.1 eV, and is negative since it favours the minority spin.", "Spins are parallel out to 2.74 Å, and opposed in all of the Co2–Co2 pairs at 3.20 Å and in all at 4.01 Å.", "This is the lowest state found from 23 collinear starts. The list's distances and energies, per Co, are from rougher runs with fewer k-points, on the structure relaxed from parallel spins. With the two compared states relaxed and with the full k-points, this state lies 8.8 meV per Co below the state whose large Co spins are parallel. The list leaves out further states, from +9.0 up."]}}